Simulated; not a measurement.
{"formula": "Y12Fe6Bi", "space_group": "Im-3", "property": "magnetic ground state among collinear orders", "method": {"name": "r²SCAN", "program": "dft", "known_error": "On metals of V to Ni other than oxides and halides in our tests, it told rightly whether a magnet has a net moment or is an antiferromagnet in 82 of 96, made strong magnets' net moments 14% too large on average, and gave moments to 13 of 22 that have no magnetic order. Its competing phases and elements may have used any of our builds. Put on one zero, their energies agreed within 0.13 meV per atom in nine of ten, but about one magnetic run in fifty ended in another state."}, "notes": ["The moments are spins alone, and a site's is that within a sphere whose radius is about 0.4 of its atom's shortest bond.", "The values with spin–orbit coupling rest on a further run, with no atom moved and the spins started along c. All the others leave it out.", "Moments that are too large can reverse the polarisation's sign, as they do in iron.", "r²SCAN puts the magnetic metals Cr, Fe and Co too low in energy beside many of their compounds, so one that has been made can seem unstable, most of all where that element is among its competing phases.", "In our tests r²SCAN made most magnetic metals' net moments too large, a few by over half. A weak moment can be several times too large, and even a large one may not be real."], "caution": "Some of these results are doubtful; see the notes after them.", "values": {"magnetic_order": "ferromagnetic", "kind_of_order_is_decided_in_this_method": true, "net_moment_μB_per_formula_unit": 8.8, "magnetisation_T": 0.21, "site_moments_μB": {"Y": -0.14, "Fe": 2.21}, "spin_polarisation_at_fermi_level_percent": -16, "with_spin_orbit": {"sizes_of_spin_moments_μB": {"Fe": 2.21}, "net_spin_moment_μB_per_formula_unit": 8.95}, "without_it_on_the_same_k_points": {"sizes_of_spin_moments_μB": {"Fe": 2.21}, "net_spin_moment_μB_per_formula_unit": 8.98}, "list_of_orders": [{"order": "parallel spins", "energy_meV_per_magnetic_atom": 0}, {"order": "spins opposed in none of the Fe–Fe pairs at 2.17 Å and 1/3 at 4.00 Å", "energy_meV_per_magnetic_atom": 35}, {"order": "spins opposed in none of the Fe–Fe pairs at 2.17 Å and 2/3 at 4.00 Å", "energy_meV_per_magnetic_atom": 66}, {"order": "spins opposed in none of the Fe–Fe pairs at 2.17 Å and all at 4.00 Å", "energy_meV_per_magnetic_atom": 92}, {"order": "spins opposed in all of the Fe–Fe pairs at 2.17 Å and half at 4.00 Å", "energy_meV_per_magnetic_atom": 198}]}, "structure": {"cell": {"a": 9.87}, "sites": [["Y", "24g", 0, 0.196, 0.2996], ["Fe", "12e", 0.1098, 0, 0.5], ["Bi", "2a", 0, 0, 0]], "relaxed_in": "r²SCAN", "starting_structure": "a calculated one from the Alexandria database"}, "ground_state": {"method": "r²SCAN", "program": "dft", "energy_above_hull_meV_per_atom": 98}, "notes_on_the_results": {"notes": ["By their coarse meshes of k-points, the list's energies can be several meV off.", "The polarisation is averaged over about 0.1 eV, and is negative since it favours the minority spin.", "This is the lowest state found from 11 collinear starts. The list's distances and energies, per Fe, are from rougher runs with fewer k-points, on the structure relaxed from parallel spins. With the two compared states relaxed and with the full k-points, the best other state lies 31 meV per Fe higher. The list leaves out the state without moments, which lies at +571."]}}